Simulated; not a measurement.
{"formula": "Cu3TaS4", "space_group": "P-43m", "property": "doping limits", "method": {"name": "r²SCAN supercells of the charged native defects, at one k-point, corrected for their size, and set against HSE06's band edges", "program": "VASP 6.6.1, with our DFT code for the band edges and the permittivity, and pydefect 0.10.1 for the correction", "known_error": "Where two crystals' limits differed by 0.75 eV or more, the one with the lower value had reached the higher measured carrier density in 26 of 26 p-type pairs, mostly against three oxides, and 36 of 47 n-type ones, and in wide gaps the limits can be too hopeful by 0.7 eV or more."}, "notes": ["The limits are from vacancies of Cu, Ta and S; interstitial Cu, Ta and S; the antisites S on Cu, S on Ta, Cu on S, Ta on S, Ta on Cu and Cu on Ta. Net charges are in brackets, with any spin. With its electrons paired, each is taken at its usual charges, or, if it has none, at growing charges of both signs, up to one that is too great for it, and beyond 4 only as far as its ions' full charges lead. Unpaired electrons are tried where one of those states has a level for them. A listed state needn't be the defect's stable one anywhere in the gap, and at a high charge may include carriers that the host traps beside it. The supercell has 48 atoms, and its images lie 9.5 Å apart. There, at one mean-value k-point, away from Γ, VASP relaxed 81 defect structures with PBEsol, and then, with r²SCAN, each defect's best at each charge that it held. A relaxation stops, often at its first step in the second functional, once it is predicted to gain under 4 meV more in the first or 8 meV in the second, and that gain is counted. One that runs out of steps may have up to 50 meV left. The size correction (after Kumagai and Oba) uses a static permittivity of 6.1.", "A limit is the Fermi level at which the first of these native defects costs nothing, and says nothing of whether a dopant dissolves or is shallow.", "The remaining notes are on the crystal's structure and ground state.", "r²SCAN puts Cu's and Ag's filled d levels too high, so such a compound's gap is typically 0.6 to 1.1 eV too narrow, and can close."], "structure": {"cell": {"a": 5.493}, "sites": [["Cu", "3c", 0, 0.5, 0.5], ["Ta", "1b", 0.5, 0.5, 0.5], ["S", "4e", 0.2576, 0.2576, 0.2576]], "relaxed_in": "r²SCAN", "starting_structure": "a calculated one from the Materials Project"}, "values": {"host_band_gap_eV": 2.92, "p_type_limit_above_valence_band_eV": -0.2, "n_type_limit_below_conduction_band_eV": 0.96, "growth_for_these_limits": "the best for each doping"}, "ground_state": {"method": "r²SCAN", "program": "our DFT code", "energy_above_hull_meV_per_atom": 0, "magnetic_order": "none"}, "notes_on_the_results": {"notes": ["Aligned by the mean electrostatic potential, HSE06's valence-band top lies 0.64 eV below r²SCAN's, and its conduction-band bottom 0.18 eV above r²SCAN's, whose gap is 2.10 eV with the supercell's settings. These values leave out spin–orbit coupling, which narrows the ground state's gap by 0.05 eV. HSE06 can make a gap this wide too narrow, and both limits too hopeful. In our tests the limits were up to 0.7 eV too hopeful in main-group oxides and nitrides, and the gaps fell shortest in salts, while those of titanates and a tantalate were about right. The chemical potentials are bounded by the crystal's competing phases, calculated in our DFT code with r²SCAN at 0 K. Any lower form of its own formula is ignored.", "p-type limit: −0.20 eV, counted from the valence-band top into the gap, and so inside the band. Only with the Fermi level there would interstitial Cu (+) cost nothing. In a gap this wide, the error in that edge leaves it open whether p-type doping is hindered. This is in the growth that favours p-type doping most, with chemical potentials, counted from the elements at 0 K, of −0.59 eV for Cu, −4.01 eV for Ta and 0.00 eV for S, in equilibrium with elemental S and solid CuTaS₃ from the Materials Project.", "In that growth, with the Fermi level at the valence-band top, the formation energies, in the order in which the donors would pin it, are 0.20 eV for interstitial Cu (+), 2.94 eV for S on Ta (2+, spin 1/2), 4.74 eV for interstitial Ta (3+), 3.19 eV for Ta on Cu (2+), 3.21 eV for the S vacancy (2+), 6.55 eV for interstitial Ta (4+, spin 1/2), 8.55 eV for interstitial Ta (5+), 1.82 eV for S on Cu (+), 1.92 eV for S on Ta (+, spin 1), 9.12 eV for Ta on S (4+, spin 1/2), 12.64 eV for Ta on S (5+), 5.07 eV for interstitial Ta (2+, spin 1/2), 8.85 eV for Ta on S (3+), 3.06 eV for the S vacancy (+, spin 1/2), 3.54 eV for Cu on S (+), 3.61 eV for Ta on Cu (+, spin 1/2), 8.29 eV for Ta on S (2+, spin 1/2) and 9.36 eV for Ta on S (+). Where a defect costs more at a greater charge, by these energies it never takes that charge with the Fermi level in the gap. Interstitial Cu (+) has 3 S at 2.37 Å and 3 Cu at 2.71 Å.", "n-type limit: 0.96 eV, counted from the conduction-band bottom into the gap. With the Fermi level there, the Cu vacancy (−) costs nothing. This is in the growth that favours n-type doping most, with chemical potentials, counted from the elements at 0 K, of 0.00 eV for Cu, −1.90 eV for Ta and −0.97 eV for S, in equilibrium with elemental Cu and solid Cu₂Ta₃S₆ from the Materials Project.", "In that growth, with the Fermi level at the conduction-band bottom, the formation energies, in the order in which the acceptors would pin it, are −0.96 eV for the Cu vacancy (−), 0.96 eV for Cu on Ta (3−, spin 1/2), 1.82 eV for Cu on Ta (4−), 1.83 eV for the Ta vacancy (4−, spin 1/2), 2.97 eV for the Ta vacancy (5−), 3.20 eV for S on Ta (4−, spin 1/2), 4.14 eV for S on Ta (5−), 7.03 eV for S on Ta (7−), 2.09 eV for interstitial S (2−), 4.01 eV for Cu on S (3−), 4.02 eV for S on Ta (3−), 2.87 eV for the S vacancy (2−), 3.16 eV for Cu on S (2−, spin 1/2), 3.80 eV for S on Ta (2−, spin 1/2), 2.42 eV for interstitial S (−, spin 1/2), 7.76 eV for Ta on S (3−, spin 1), 2.64 eV for the S vacancy (−, spin 1/2), 2.70 eV for Cu on S (−), 6.85 eV for Ta on S (2−, spin 3/2), 4.17 eV for S on Ta (−) and 6.68 eV for Ta on S (−, spin 1). Where a defect costs more at a greater charge, by these energies it never takes that charge with the Fermi level in the gap. For S on Ta (6−) there is only a rough estimate from PBEsol, by which it would pin the Fermi level later. Around the Cu vacancy (−), its 4 nearest S (at first 2.36 Å away) move about 0.05 Å outwards, and its 2 nearest Ta (at first 2.75 Å away) move about 0.1 Å inwards.", "S on Cu (3+), S on Cu (2+), S on Ta (3+), Cu on S (3+), Cu on S (2+), Ta on S (7+), Ta on S (6+), Ta on Cu (4+) and Ta on Cu (3+) are left out, since each doesn't hold that charge here, and takes electrons from the valence band or from distant atoms. Ta on S (4−) is left out, since it doesn't hold that charge here, and gives electrons to the conduction band or to distant atoms. Whether a defect holds a charge was tested only in PBEsol or r²SCAN, so a state that is left out might be held with the Fermi level between r²SCAN's band edge and HSE06's. The p-type limit lies beyond r²SCAN's own band edge, so such a state could pin the Fermi level sooner. A hole or an electron in a wide orbital that is made of a band's own states is taken to move with that band's edge from r²SCAN to HSE06. The formation energies above include that change, which is 2.55 eV for interstitial Ta (5+), 1.28 eV for interstitial Ta (4+, spin 1/2), 1.28 eV for S on Cu (+), 0.64 eV for S on Ta (2+, spin 1/2), 2.55 eV for Ta on S (5+) and 0.18 eV for Ta on S (3−, spin 1)."]}, "run_times": {"this_property": ["Our DFT code, r²SCAN single point (8 atoms, 54 k-points): 5 s on 4 vCPUs (AMD EPYC 9R45).", "Our DFT code, HSE06 single point with band energies (8 atoms, 54 k-points, bands at 4 k-points): 18 s on 16 vCPUs (AMD EPYC).", "Our DFT code, r²SCAN single point with band energies (8 atoms, 108 k-points, bands at 4 k-points): 3 s on 4 vCPUs (AMD EPYC).", "Our DFT code, r²SCAN DFPT Γ-point phonons, permittivity and Born charges with their ground state (8 atoms, 5×5×5 k-mesh, further k-points of its own for the field's response): 19 s on 16 vCPUs (AMD EPYC).", "pydefect, finite-size charge corrections, 127 runs: 2 to 3 s each on 4 vCPUs, summing to 4.3 min.", "Its runs, timed or not, include those on the perfect crystal, and any on an element, but not those behind its hull of competing phases."]}}